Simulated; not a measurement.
{"formula": "Cu2ZnGeSe4", "space_group": "I-42m", "property": "an insulator's band gap by Slater's half-occupation idea, a semilocal stand-in for GW", "method": {"name": "the DFT-1/2 method, starting from the crystal as relaxed in r²SCAN", "program": "VASP 6.6.1; Quantum ESPRESSO 7.5 for the free atoms' tabulated potentials", "run_in": "PBEsol-1/2", "in_general": "Ferreira, Marques and Teles's method (2008) adds to PBEsol the change in an atom's potential on losing half an electron, cut off to give the widest gap. It is self-consistent, without spin–orbit coupling. Against Tran and Blaha's measured gaps (2017), ours average 0.3 eV too wide for 32 semiconductors (at worst 1.0), and too narrow for five wide-gap oxides (0.5), seven wide-gap halides (1.0), and copper(I) oxide and halides (0.9). Quantum ESPRESSO's atomic code gives that change in the potential, and VASP the levels. Our own scripts trim the change, add it to the PAW data, choose the shells and radii, and find the band edges.", "caveats": ["The compounds of copper(I) that we compared with measurement have much Cu d at the top too. On average the gaps of three halides and an oxide came out 0.9 eV too narrow, and those of six chalcopyrites with S, Se or Te 0.3 eV.", "Its base functional and its rule for d shells were kept here partly because the alternatives overshot measured gaps further, and this crystal may have been among those compared."]}, "notes": ["In plain PBEsol, the valence top's projection on the atoms' orbitals is 51% Cu d and 45% Se p. Half an electron was taken from each of Cu 3d and Se 4p."], "caution": "Some of these results are doubtful; see the notes after them.", "values": {"band_gap_in_PBEsol-1/2_in_eV": 0.58, "excess_of_the_least_direct_gap_over_the_band_gap_in_PBEsol-1/2_in_eV": 0}, "structure": {"cell": {"a": 5.58, "c": 11.187}, "sites": [["Cu", "4d", 0, 0.5, 0.25], ["Zn", "2a", 0, 0, 0], ["Ge", "2b", 0, 0, 0.5], ["Se", "8i", 0.2451, 0.2451, 0.3709]], "relaxed_in": "r²SCAN", "starting_structure": "a calculated one from the Materials Project"}, "notes_on_the_results": {"notes": ["Band gap in PBEsol-1/2, by VASP, on the structure that r²SCAN gave: 0.58 eV, direct, at Γ. The crystal's ground state gave it next to no gap, and this method can open one in a real semimetal too, since it overshoots most semiconductors' gaps and leaves out spin–orbit coupling. In our tests it gave two of four real semimetals about 0.6 eV.", "The radii were scanned on a coarser k-mesh, where plain PBEsol gives no gap. With Cu 3d's potential cut off at 1.11, 1.30 and 1.52 Å, the gap is 0.55, 0.57 and 0.56 eV, against 0.01 without it, so 1.31 Å was taken, at the peak of a curve through those. With Se 4p's potential cut off at 1.66, 1.94 and 2.27 Å, the gap is 0.49, 0.57 and 0.49 eV, against 0.08 without it, so 1.94 Å was taken.", "With the correction, the projection is 51% Cu d and 45% Se p at the valence top, and 29% Se p, 28% Ge s and 21% Se s at the conduction bottom. The compounds of copper(I) that we compared with measurement have much Cu d at the top too. On average the gaps of three halides and an oxide came out 0.9 eV too narrow, and those of six chalcopyrites with S, Se or Te 0.3 eV.", "Band gap in r²SCAN itself, by our DFT code in the ground state: 0.09 eV, direct, at Γ."], "on_the_method": {"caveats": ["The crystal's ground state gave it next to no gap, and this method can open one in a real semimetal too, since it overshoots most semiconductors' gaps and leaves out spin–orbit coupling. In our tests it gave two of four real semimetals about 0.6 eV."]}}, "run_times": {"this_calculation": ["VASP, PBEsol-1/2 ground state and band-edge search, with the coarser runs that choose the correction (8 atoms, 147 k-points): 2.4 min on 16 vCPUs (AMD EPYC)."]}}